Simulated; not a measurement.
{"subject": "Segregation of Ru in place of Co to the Σ11 (113)[1-10] symmetric tilt boundary of CoSi2 (fluorite)", "series": ["Guests in place of Co at the Σ11 (113)[1-10] symmetric tilt boundary of CoSi2 (fluorite), in which the guest changes", "Ru in place of Co at the grain boundaries of CoSi2 (fluorite), in which the boundary changes"], "method": "Plane-wave PAW r²SCAN, at a cutoff of 510 eV, with no spin–orbit coupling, zero-point energy or entropy. The periodic cell has 180 sites and one guest for every 0.94 nm² of the boundary, 8.4 Å from its images. Its size is fixed, and its second boundary, whose atoms are held, is 12.1 Å away. The learned potential PET-MAD proposed forms at the boundary from 65 starts. r²SCAN relaxed 9 of those forms, mostly the likeliest to be lowest. The perfect crystal, in a cell of 96 sites, was searched likewise. Throughout, the perfect crystal included, the guest replaces one Co atom. It may prefer another sort of site, which isn't compared here. A guest beside a vacancy wasn't tried, and a large one may lie lower there. Relaxations ran to 0.015 eV/Å, looser than the program's default, on 4 k-points with a Gaussian smearing of 0.25 eV. Each energy is a single point on 25 k-points, at a smearing of 0.15 eV, with a search for lower electronic states, extrapolated to no smearing. In those the program solves a few k-points and interpolates to the rest, which isn't its default, and the search's trials take a coarser mesh. The other cells' meshes are about as dense. The other methods are such single points on r²SCAN's lowest structures, scaled to their own volume of CoSi2: PBEsol (390 eV, lengths × 0.9993) and RPBE (390 eV, lengths × 1.0144). Neighbours are an element's atoms up to 1.25 times as far as its nearest. A Bader charge is left out where the program warned that the basins are ill-defined. A segregation energy is a form's energy less that of the guest's lowest form in the perfect crystal, so a negative one means that the boundary binds it. Whether the guest would dissolve or precipitate isn't tested.", "known_errors": "In our tests on 6 cases in conducting compounds, twice the area moved the lowest segregation energy by 0.03 eV on average (3% of the mean size, and at most 0.05 eV), and the change in the work of separation by 0.02 eV on average (2% of the mean size, and at most 0.03 eV). Harder searches on other potentials found a form over 0.05 eV lower, in the bulk or at the boundary, in 1 of 20 random cases, and on the faces in 1 of 20. The wider cells were of NiAl, RuAl and TiN, the searches were in those, ZrN and TaN, and neither had a silicide or an antisite. ", "lab_check": "Too few measurements could be compared to pass or fail our segregation energies in conducting compounds. Against the only one, a loosely measured free energy in NiAl, r²SCAN bound the guest too strongly, by 438% of the measured size.", "clean_boundary": {"method": "r²SCAN", "crystal": "fluorite", "sigma": 11, "disorientation_deg": 50.48, "energy_J_m2": 1.024, "excess_volume_A": 0.06, "work_of_separation_J_m2": 3.26, "roomiest_hole_radius_A": 2.29, "roomiest_hole_radius_in_the_bulk_A": 2.3, "repeat_in_coincidence_cells": 2, "found_by": "A search of 2,272 trials on interatomic potentials, ranked by the learned PET-MAD, varied the grains' slide, the boundary's number of atoms and its repeat, at the crystal's composition. r²SCAN relaxed the lowest candidates, and this is the lowest of those that ended soundly, or the simplest that ties with it."}, "in_the_perfect_crystal": [{"form": "in place of Co", "r²SCAN": {"site_without_the_guest": {"neighbours": "8 Si at a mean 2.30 Å", "Voronoi_volume_A3": 10.6}, "guest_to_neighbours_A": {"Si": [2.4, 2.4, 2.4, 2.4, 2.41, 2.41, 2.41, 2.41]}, "guest_Voronoi_volume_A3": 12.1, "largest_move_of_the_host_A": 0.11, "guest_Bader_charge_e": -1.61}}], "at_the_boundary": [{"form": "in place of Co, on the plane (the roomiest site)", "such_places_per_nm2": 2.13, "r²SCAN": {"site_without_the_guest": {"neighbours": "9 Si at a mean 2.48 Å and 1 Co at a mean 2.73 Å", "Voronoi_volume_A3": 12.2}, "guest_to_neighbours_A": {"Si": [2.44, 2.49, 2.49, 2.5, 2.51, 2.51, 2.59, 2.6, 2.65], "Co": [2.78]}, "guest_Voronoi_volume_A3": 13.1, "largest_move_of_the_host_A": 0.09, "segregation_energy_eV": -1.47}}, {"form": "in place of Co, on the plane", "such_places_per_nm2": 2.13, "r²SCAN": {"site_without_the_guest": {"neighbours": "9 Si at a mean 2.47 Å and 1 Co at a mean 2.73 Å", "Voronoi_volume_A3": 12.2}, "guest_to_neighbours_A": {"Si": [2.43, 2.49, 2.49, 2.5, 2.53, 2.55, 2.56, 2.6, 2.61], "Co": [2.77]}, "guest_Voronoi_volume_A3": 13.1, "largest_move_of_the_host_A": 0.08, "guest_Bader_charge_e": -0.92, "segregation_energy_eV": -1.4}}, {"form": "in place of Co, 1.3 Å from the plane", "such_places_per_nm2": 2.13, "r²SCAN": {"site_without_the_guest": {"neighbours": "7 Si at a mean 2.35 Å and 5 Co at a mean 2.65 Å", "Voronoi_volume_A3": 10.9}, "guest_to_neighbours_A": {"Si": [2.37, 2.39, 2.4, 2.44, 2.45, 2.45, 2.5], "Co": [2.63, 2.66, 2.68, 2.79, 2.79]}, "guest_Voronoi_volume_A3": 12.0, "largest_move_of_the_host_A": 0.17, "guest_Bader_charge_e": -0.89, "segregation_energy_eV": -0.79}}, {"form": "in place of Co, 2.1 Å from the plane", "such_places_per_nm2": 2.13, "r²SCAN": {"site_without_the_guest": {"neighbours": "8 Si at a mean 2.32 Å and 1 Co at a mean 2.64 Å", "Voronoi_volume_A3": 10.5}, "guest_to_neighbours_A": {"Si": [2.3, 2.31, 2.39, 2.4, 2.42, 2.42, 2.45, 2.54], "Co": [2.69]}, "guest_Voronoi_volume_A3": 11.7, "largest_move_of_the_host_A": 0.1, "segregation_energy_eV": -0.27}}, {"form": "in place of Co, 3.6 Å from the plane", "such_places_per_nm2": 2.13, "r²SCAN": {"site_without_the_guest": {"neighbours": "8 Si at a mean 2.33 Å and 1 Co at a mean 2.54 Å", "Voronoi_volume_A3": 10.6}, "guest_to_neighbours_A": {"Si": [2.38, 2.4, 2.42, 2.42, 2.43, 2.44, 2.46, 2.47], "Co": [2.6]}, "guest_Voronoi_volume_A3": 12.0, "largest_move_of_the_host_A": 0.16, "guest_Bader_charge_e": -1.44, "segregation_energy_eV": -0.26}}, {"form": "in place of Co, 2.0 Å from the plane", "such_places_per_nm2": 2.13, "r²SCAN": {"site_without_the_guest": {"neighbours": "8 Si at a mean 2.30 Å", "Voronoi_volume_A3": 10.5}, "guest_to_neighbours_A": {"Si": [2.29, 2.3, 2.35, 2.44, 2.45, 2.46, 2.46, 2.5]}, "guest_Voronoi_volume_A3": 12.1, "largest_move_of_the_host_A": 0.29, "segregation_energy_eV": -0.2}}, {"form": "in place of Co, 2.1 Å from the plane (the tightest site)", "such_places_per_nm2": 2.13, "r²SCAN": {"site_without_the_guest": {"neighbours": "8 Si at a mean 2.30 Å and 1 Co at a mean 2.62 Å", "Voronoi_volume_A3": 10.3}, "guest_to_neighbours_A": {"Si": [2.32, 2.33, 2.38, 2.4, 2.41, 2.44, 2.44, 2.44], "Co": [2.67]}, "guest_Voronoi_volume_A3": 11.6, "largest_move_of_the_host_A": 0.13, "segregation_energy_eV": -0.18}}], "lowest_form": {"segregation_energy_eV": {"r²SCAN": -1.47, "PBEsol": -1.36, "RPBE": -1.22}, "agreement": "The methods agree on the sign. In r²SCAN, PBEsol and RPBE the boundary binds the guest. They span 0.25 eV, or 17% of the largest."}, "cohesion": {"method": "The cell is parted at the weakest cut that was found for the clean boundary (others may be as weak) by 13 Å of vacuum, with a dipole correction, and relaxed. The change in the work of separation is the guest's energy on the faces less that in its lowest form at the boundary (Rice and Wang's measure), so a positive one strengthens it and a negative one embrittles it. This is ideal brittle parting, with no plasticity, and it matters only as far as the guest gathers there. r²SCAN relaxed 4 of the potential's forms on the faces.", "lab_check": "Too few measurements could be compared to pass or fail our changes to cohesion in conducting compounds. r²SCAN had the right sign for 0 of 2 guests that mechanical tests find to strengthen NiAl's boundaries, or for 2 of 2 with the guest left where the cut finds it. No other compound was checked.", "doubts": ["Some of these results are doubtful; see the notes after them."], "with_the_guest_in_its_lowest_form_on_or_just_under_either_face": {"form": "in place of Co, in the outermost plane of a face that ends in Co and Si", "r²SCAN": {"site_without_the_guest": {"neighbours": "5 Si at a mean 2.28 Å"}, "guest_to_neighbours_A": {"Si": [2.31, 2.38, 2.38, 2.41, 2.45]}, "largest_move_of_the_host_A": 0.14, "guest_Bader_charge_e": -1.14, "change_in_work_function_eV": -0.12, "segregation_energy_eV": -1.12}, "change_in_work_of_separation_eV_per_guest": {"r²SCAN": 0.35, "PBEsol": 0.37, "RPBE": 0.32}, "at_this_coverage": {"r²SCAN": {"J_m2": 0.06, "percent_of_the_clean_work": 1.8}}, "agreement": "The methods agree on the sign. In r²SCAN, PBEsol and RPBE it raises the work of separation of the boundary. They span 0.05 eV, or 14% of the largest."}, "with_the_guest_left_where_that_cut_finds_it": "the same form", "notes_on_the_results": {"doubts": ["In r²SCAN, on the faces, the cell without the guest is magnetic, which may be an artefact.", "So its faces are metastable, and the value of a guest that disturbs them is unsure by up to about 0.6 eV."]}}, "structure": {"about": "The lowest form at the boundary, relaxed in r²SCAN, in Å, from the guest outwards. The boundary is normal to z.", "cell": [[9.397, 6.233, 0.0], [-5.638, 6.233, 0.0], [0.0, 0.0, 24.167]], "atoms": "Ru 0.00 0.00 0.00; Si 0.03 -2.44 0.09; Si 1.82 0.68 -1.57; Si 1.84 0.50 1.61; Si -0.05 2.20 1.18; Si -1.96 0.45 1.51; Si -1.96 0.56 -1.47; Si -0.13 -1.02 -2.37; Si -0.05 2.37 -1.07; Si -0.06 -1.16 2.38; Co 1.84 -1.64 -1.28; Co 3.66 -0.02 0.03; Co -0.02 -3.31 -2.05; Co -3.91 -0.01 0.04; Co 1.83 2.84 2.13; Co 1.83 -0.45 -3.53; Co -1.96 2.79 2.11; Co 1.86 2.97 -2.04; Co -1.96 2.91 -2.03; Co -0.05 -3.45 2.13; Co 1.83 -0.58 3.58; Co -1.95 -0.44 -3.55; Co -1.95 -0.58 3.55; Si 1.93 3.87 0.10; Si 3.60 -2.39 0.09; Si 3.69 2.09 1.19; Si 3.70 2.17 -1.07; Si -1.92 -3.91 -1.07; Si -3.81 2.17 -1.08; Si -3.82 2.09 1.20; Si -3.74 -1.02 -2.34; Si 3.70 -1.15 2.36; Si 3.78 -1.02 -2.33; Si -3.94 -2.38 0.09; Si -3.81 -1.17 2.35; Si -1.92 -4.09 1.16; Si -1.94 -2.72 -3.29; Si 1.83 -2.76 -3.36; Si -0.07 3.38 3.35; Si 1.82 -2.85 3.36; Si -0.05 0.12 -4.78; Si -0.06 -0.01 4.79; Si 1.82 1.68 4.12; Si -1.94 -2.86 3.34; Si -0.06 3.51 -3.29; Si 1.83 1.81 -4.08; Si -1.94 1.67 4.12; Si -1.94 1.80 -4.08; Co -3.84 -3.33 -2.01; Co -3.82 -3.48 2.09; Co -0.06 2.24 5.32; Co -0.06 2.38 -5.27; Si 5.59 0.42 1.44; Si 5.59 0.53 -1.41; Si 1.82 5.11 2.35; Si -5.70 0.47 1.55; Si -5.71 0.66 -1.54; Si 1.75 5.24 -2.35; Si -0.05 -4.44 -4.09; Si 3.72 3.37 3.36; Co -5.69 -1.61 -1.26; Si 3.70 0.11 -4.78; Si 3.72 -0.03 4.82; Si 3.72 3.47 -3.35; Si 1.83 -1.57 -5.60; Si -1.94 -1.56 -5.60; Si -3.83 0.11 -4.79; Si -3.81 -0.03 4.82; Si -0.05 -4.57 4.13; Si 1.83 -1.70 5.63; Si -1.94 -1.70 5.62; Co -1.87 -6.20 -0.01; Co 5.58 -0.43 -3.52; Co 5.58 -0.57 3.52; Co -5.69 -0.45 -3.52; Co -5.69 -0.59 3.55; Co -1.94 -3.86 -5.26; Co -0.06 -0.98 -6.77; Co 3.71 2.23 5.33; Co 3.70 2.36 -5.30; Co -0.06 -1.12 6.80; Co -3.81 2.22 5.33; Co -1.94 -4.00 5.32; Co -3.81 2.36 -5.31; Si 5.58 1.67 4.12; Si 5.58 1.81 -4.07; Si -0.06 4.54 5.61; Si -0.06 -3.29 -6.47; Si -0.06 4.68 -5.59; Si 1.82 2.80 6.50; Si 1.82 2.94 -6.47; Si -1.93 2.80 6.51; Si -0.06 -3.43 6.50; Si -1.93 2.93 -6.48; Si -0.06 1.27 -7.28; Si -0.05 1.12 7.31; Co 3.71 -0.99 -6.78; Co -3.82 -0.99 -6.78; Co 3.71 -1.14 6.84; Co -3.82 -1.14 6.84; Si -1.93 -6.12 -4.77; Si -5.69 -1.57 -5.60; Si -5.69 -1.70 5.62; Si 1.82 -0.43 -7.98; Si -3.81 -3.30 -6.48; Si -1.93 -0.42 -7.97; Si 1.82 -0.57 8.02; Si -1.93 -0.57 8.02; Si 3.70 1.12 7.32; Si 3.71 1.26 -7.30; Si -3.81 -3.44 6.51; Si -3.82 1.12 7.32; Si -3.81 1.26 -7.31; Co 1.82 5.12 6.79; Co 1.82 5.25 -6.76; Si 7.46 -0.02 4.79; Co 1.82 1.68 8.57; Co 1.82 1.83 -8.54; Co -1.93 1.67 8.57; Co -1.93 1.82 -8.58; Si -0.07 -2.13 -8.74; Si -0.06 -2.23 8.74; Si -1.94 -4.96 -7.28; Si -1.93 -5.11 7.31; Co -0.06 -4.41 -8.54; Co -0.06 -4.55 8.57; Si 3.71 -2.13 -8.75; Si 5.59 -0.42 -7.97; Si -3.81 -2.13 -8.75; Si 1.82 4.00 8.74; Si 5.59 -0.57 8.02; Si -5.70 -0.43 -7.98; Si 1.81 4.10 -8.73; Si 3.71 -2.27 8.81; Si -5.70 -0.57 8.02; Si -3.81 -2.28 8.81; Si -0.13 2.26 9.76; Si -0.06 2.41 -9.74; Co 1.81 -1.58 -9.97; Co -1.93 -1.51 -9.99; Co 1.79 -1.71 10.06; Co 5.58 1.67 8.57; Co -1.91 -1.66 10.07; Co 5.59 1.82 -8.57; Si -1.94 -3.82 -9.74; Si -3.74 2.24 9.75; Si 3.71 2.38 -9.74; Si 3.78 2.24 9.75; Si 1.83 0.76 -10.53; Si -3.81 2.38 -9.74; Si 1.85 0.56 10.55; Si -2.01 -3.98 9.76; Si -1.95 0.82 -10.64; Si -1.95 0.70 10.67; Si -0.04 -0.84 -10.89; Co -0.05 4.72 -9.99; Si -0.06 -0.93 11.01; Co -0.03 4.57 10.07; Co 1.82 2.84 10.83; Co -0.06 -3.39 10.83; Si 3.69 -0.90 -10.92; Co -5.70 -1.58 -9.97; Si -3.83 -0.90 -10.92; Si 3.70 -1.09 11.02; Co -5.72 -1.71 10.06; Si -3.82 -1.09 11.02; Si -5.67 0.56 10.55; Si -5.68 0.76 -10.53; Si 5.57 0.82 -10.64; Si 5.57 0.70 10.67; Co 0.01 1.26 -12.05; Si 1.84 5.40 -10.89; Si 1.82 5.30 11.01; Si 1.70 -2.63 -11.99; Si -1.81 -2.60 -11.99; Si 0.07 3.64 -11.99; Co 3.63 1.21 12.07; Co -3.89 1.21 12.07; Si 3.58 3.61 -11.99; Co -1.87 -4.97 -12.05"}, "run_times": ["relaxations with the learned potential PET-MAD, which propose the guest's sites, 3 runs (96 to 180 atoms): 64 to 345 s each on 16 vCPUs (AMD EPYC, Intel Xeon).", "r²SCAN relaxation, 13 runs (96 to 180 atoms): 70 to 394 s each on 8 vCPUs (AMD EPYC).", "r²SCAN single point, with a search for lower electronic states, in the DFT code, 2 runs (96 atoms): 477 to 701 s each on 8 vCPUs (AMD EPYC).", "PBEsol stresses of the perfect crystal, for its lattice, in the DFT code (3 atoms): 6 s on 16 vCPUs (AMD EPYC).", "PBEsol single point, with a search for lower electronic states, in the DFT code, 2 runs (96 atoms): 176 to 243 s each on 8 vCPUs (AMD EPYC).", "RPBE stresses of the perfect crystal, for its lattice, in the DFT code (3 atoms): 6 s on 16 vCPUs (AMD EPYC).", "RPBE single point, with a search for lower electronic states, in the DFT code, 2 runs (96 atoms): 163 to 250 s each on 8 vCPUs (AMD EPYC).", "r²SCAN single point, with a search for lower electronic states, in the DFT code, 11 runs (180 atoms): 58 to 273 s each on one H200.", "r²SCAN single point, with a search for lower electronic states, in the DFT code, 5 runs (180 atoms): 59 to 70 s each on one H100.", "PBEsol single point, with a search for lower electronic states, in the DFT code, 3 runs (180 atoms): 21 to 32 s each on one H200.", "RPBE single point, with a search for lower electronic states, in the DFT code, 2 runs (180 atoms): 22 to 41 s each on one H100.", "RPBE single point, with a search for lower electronic states, in the DFT code, 2 runs (180 atoms): 23 to 39 s each on one H200.", "r²SCAN relaxation, 6 runs (180 atoms): 28 to 40 s each on one H100.", "r²SCAN relaxation, 6 runs (180 atoms): 16 to 32 s each on one H200.", "PBEsol single point, with a search for lower electronic states, in the DFT code (180 atoms): 41 s on one H100."]}